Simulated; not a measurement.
{"formula": "YAu3Al", "space_group": "P2_1/m", "property": "electric field gradients and quadrupole couplings", "method": {"name": "r²SCAN", "program": "dft", "known_error": "These runs use's own PAW data, which differ from the ground state's."}, "notes": ["The gradients are for atoms at rest. Vzz is the tensor's principal value of largest size. A coupling is the size of eQVzz/h, for the isotope's tabulated quadrupole moment Q (Stone, IAEA, INDC(NDS)-0833, 2021). A site's number counts its element's sites in the structure's order.", "Spin–orbit coupling is left out, which can move the gradients at and beside Au. In our tests it moved some heavy elements' by next to nothing, and Bi's in Bi₂Se₃ by over half."], "caution": "Some of these results are doubtful; see the notes after them.", "values": {"sites": {"Y": {"Vzz_1e21_V_per_m2": -3.82, "asymmetry": 0.57}, "Au1": {"Vzz_1e21_V_per_m2": 11.2, "asymmetry": 0.58, "Vzz_axis": "at 17° to its shortest bond (to Al)", "isotope": "197Au", "quadrupole_coupling_size_MHz": 148, "highest_NQR_line_MHz": 78.3}, "Au2": {"Vzz_1e21_V_per_m2": 2.8, "asymmetry": 0.08, "Vzz_axis": "at 68° to its shortest bond (to Al)", "isotope": "197Au", "quadrupole_coupling_size_MHz": 37.0, "highest_NQR_line_MHz": 18.5}, "Au3": {"Vzz_1e21_V_per_m2": 16.9, "asymmetry": 0.89, "Vzz_axis": "at 61° to its shortest bond (to Al)", "isotope": "197Au", "quadrupole_coupling_size_MHz": 224, "highest_NQR_line_MHz": 126}, "Al": {"Vzz_1e21_V_per_m2": 0.87, "asymmetry": 0.77, "isotope": "27Al", "quadrupole_coupling_size_MHz": 3.09, "highest_NQR_line_MHz": 0.848}}}, "structure": {"cell": {"a": 6.568, "b": 4.383, "c": 6.978, "beta": 105.37}, "sites": [["Y", "2e", 0.1938, 0.25, 0.1905], ["Au", "2e", 0.0987, 0.25, 0.7366], ["Au", "2e", 0.4803, 0.25, 0.6255], ["Au", "2e", 0.6522, 0.25, 0.0467], ["Al", "2e", 0.7785, 0.25, 0.4366]], "relaxed_in": "r²SCAN", "starting_structure": "a calculated one from the Alexandria database"}, "ground_state": {"method": "r²SCAN", "program": "dft", "energy_above_hull_meV_per_atom": 24, "magnetic_order": "none"}, "notes_on_the_results": {"notes": ["At Au2, a coarser mesh of k-points changes the gradient by 7%.", "By Löwdin's projections in the DFT code, Au1's d orbitals hold 9.59 electrons, and dxy + dx²−y² − (dxz + dyz)/2 − dz² is +0.01, with z along the axis of Vzz; Au2's d orbitals hold 9.63 electrons, and dxy + dx²−y² − (dxz + dyz)/2 − dz² is +0.01, with z along the axis of Vzz; Au3's d orbitals hold 9.66 electrons, and dxy + dx²−y² − (dxz + dyz)/2 − dz² is −0.01, with z along the axis of Vzz. These counts move charge from anions to cations, so they compare only between sites with like neighbours, and to about 0.03 electron. A positive imbalance makes Vzz more positive, but uneven p orbitals, which aren't counted, often outweigh it.", "The gradient at Au1, Au2 and Au3 is less sure than the known error says. Those of linear gold(I) were 11 to 38% too small, and those of square-planar gold(III) up to 1.9 mm/s off, most of all where the measured one is near zero.", "At Y and Al, a coarser mesh of k-points may change the gradient by up to a quarter, or by 0.04 × 10²¹ V/m² where it is small.", "Where the asymmetry is near 1, Vzz's sign and axis say little."]}, "run_times": {"this_property": ["r²SCAN single point with electric field gradients (10 atoms, 2,100 k-points): 54 s on 16 vCPUs (Intel Xeon).", "r²SCAN single point with electric field gradients on a coarser k-mesh as a check (10 atoms, 972 k-points): 67 s on 4 vCPUs (Intel Xeon).", "r²SCAN single point (10 atoms, 448 k-points): 12 s on 16 vCPUs (AMD EPYC).", "Together these used 22 vCPU-minutes."]}}